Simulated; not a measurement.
{"formula": "PdPtAu2", "space_group": "P4/mmm", "property": "band gap", "method": {"name": "HSE06, without phonons or spin–orbit coupling", "program": "dft", "known_error": "In our tests HSE06 closed several narrow gaps, of up to 0.3 eV, and an optical one of 0.75 eV. A zero can also be false where the real crystal has a lower symmetry."}, "structure": {"cell": {"a": 4.019, "c": 4.019}, "sites": [["Pd", "1a", 0, 0, 0], ["Pt", "1c", 0.5, 0.5, 0], ["Au", "2e", 0, 0.5, 0.5]], "relaxed_in": "r²SCAN", "starting_structure": "a calculated one from the Alexandria database"}, "values": {"band_gap_eV": 0.0, "band_gap_with_spin_orbit_eV": null}, "ground_state": {"method": "r²SCAN", "program": "dft", "energy_above_hull_meV_per_atom": 66, "band_gap_eV": 0.0, "band_gap_with_spin_orbit_eV": 0.0, "magnetic_order": "none"}, "notes_on_the_results": {"notes": ["HSE06 with spin–orbit coupling wasn't run, since so plain a metal would have no gap with it either."]}, "run_times": {"this_property": ["HSE06 single point with band energies (4 atoms, 250 k-points, bands at 11 k-points): 10 s on 16 vCPUs (Intel Xeon)."]}}